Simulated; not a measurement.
{"formula": "AgCuGeSe3", "space_group": "Cc", "property": "spin–orbit splittings at the band edges", "method": {"name": "r²SCAN with spin–orbit coupling", "program": "dft", "known_error": "In our tests on 11 semiconductors with no atom heavier than tellurium, r²SCAN's split-off energies were typically 5% under the measured ones (in Carrier and Wei, arXiv:cond-mat/0403409), while its gaps are usually too narrow, and its spin splittings have had only one test against measurement (Sakano et al., arXiv:1205.3005)."}, "notes": ["The bands, and so the gap, were made self-consistent with spin–orbit coupling, with no atom moved.", "Coordinates of k are in the reciprocal axes of the conventional cell.", "The remaining notes are on the crystal's structure and ground state.", "r²SCAN puts Cu's and Ag's filled d levels too high, so such a compound's gap is typically 0.6 to 1.1 eV too narrow, and can close."], "caution": "Some of these results are doubtful; see the notes after them.", "values": {"r²SCAN_gap_without_the_coupling_eV": 0.09, "r²SCAN_gap_with_the_coupling_eV": 0.06, "valence_top_at": "near k = (0.07, 0.08, −0.02)", "conduction_bottom_at": "near k = (0.03, 0, −0.01)", "valence_spin_splitting_meV": 43, "conduction_spin_splitting_meV": 47, "conduction_spin_splitting_coefficient_α_eV_Å": 0.89}, "structure": {"cell": {"a": 7.029, "b": 12.172, "c": 7.079, "beta": 111.36}, "sites": [["Ag", "4a", 0, 0.2505, 0], ["Cu", "4a", -0.0023, 0.0849, 0.4864], ["Ge", "4a", 0.0222, 0.417, 0.5151], ["Se", "4a", 0.3703, 0.0724, 0.6349], ["Se", "4a", 0.3823, 0.4305, 0.6252], ["Se", "4a", 0.4028, 0.2474, 0.103]], "relaxed_in": "r²SCAN", "starting_structure": "a calculated one from the Materials Project"}, "ground_state": {"method": "r²SCAN", "program": "dft", "energy_above_hull_meV_per_atom": 20, "magnetic_order": "none"}, "notes_on_the_results": {"notes": ["r²SCAN's gap with the coupling, 0.06 eV, is well under HSE06's with spin–orbit coupling, 0.40, which can make the spin splittings many times too large.", "Without the coupling, neither edge is a threefold level that lies clear of the other bands, so no split-off energy is given.", "Spins at the valence edge: the band's two branches lie 43 meV apart. The edge lies 0.078 Å⁻¹ from Γ, where time reversal makes them meet, and 101 meV higher than the band there. That is more than the splitting, so the edge has been moved by something else, and no linear coefficient describes it. Close to Γ the band's branches part by 2αk, with α of 0.92 eV Å along [0 1 0], 0.23 roughly along [1 0 0], and next to nothing at right angles to both, which doesn't count as the edge's.", "Spins at the conduction edge: the band's two branches lie 47 meV apart. The edge lies 0.026 Å⁻¹ from Γ, where time reversal makes them meet, and 13 meV lower than the band there. Near Γ they part by 2αk, with a linear coefficient α of 0.89 eV Å roughly along [3 0 1], 0.53 along [0 1 0], and next to nothing at right angles to both. The spins circle round the point at right angles to k, in Rashba's pattern. Their component along any one axis makes up at most 77% of their squared length, with each direction of k weighted by its splitting squared. By the same measure, Rashba's pattern makes up 90%."]}, "run_times": {"this_property": ["r²SCAN+SOC single point with band energies (12 atoms, 63 k-points, with a search for the band edges over many further k-points): 2.7 min on 16 vCPUs (AMD EPYC)."]}}